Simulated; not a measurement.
{"formula": "CuAl2", "space_group": "Pnma", "property": "optical response and colour of a metal", "method": {"name": "r²SCAN", "program": "dft", "known_error": "In our tests on 21 metals, its reflectance near 633 nm missed the measured one by 4 percentage points in the median, but by 19 to 28 in copper, TiN and AuAl₂, and in an earlier test by 38 in VN."}, "notes": ["The spectrum is that of independent particles, without local fields or spin–orbit coupling. The free electrons' damping isn't calculated, but taken as 0.1 eV. The transitions between bands are smeared by 0.1 eV, and their lifetimes, which would smooth peaks and dips, are left out.", "A reflectance is a flat surface's at normal incidence, and the colour is that of its mirror reflection in daylight. They and ε are means over polarisations. The film is free-standing and has that mean ε, and the sunlight is AM1.5G. The sphere is far smaller than the wavelength, and a value for a range is a mean over photon energy. The dip is the lowest clear local minimum from 390 to 750 nm, and its place is only rough.", "r²SCAN puts the filled d bands of Cu too high, so any transitions from them begin too low, in a true metal by some tenths of an eV.", "The lowest plasmon is taken as the first energy at which ε₁ rises through zero with an ε₂ under 2, or under 5 if that zero is sharp. The strongest peak of energy loss can lie far higher. Over 8 eV ε₁ often grazes zero, so the plasmon can be many eV wide, and another zero could have counted. Its energy hasn't been tested against measurement."], "structure": {"cell": {"a": 6.119, "b": 3.834, "c": 7.455}, "sites": [["Cu", "4c", 0.2526, 0.25, 0.1443], ["Al", "4c", 0.0471, 0.25, 0.833], ["Al", "4c", 0.1491, 0.25, 0.4543]], "relaxed_in": "r²SCAN", "starting_structure": "a calculated one from the Alexandria database"}, "values": {"unscreened_plasma_energy_of_free_electrons_eV": 7.89, "least_unscreened_plasma_energy_over_polarisations_eV": 5.93, "polarisation_of_plasmon_and_onset": "along a", "lowest_plasmon_eV": 16.29, "interband_onset_eV": null, "reflectance_percent": {"450 nm": 76, "550 nm": 72, "633 nm": 75, "650 nm": 75}, "permittivity_at_633_nm": {"ε1": -20, "ε2": 29}, "dip_in_reflectance": {"wavelength_nm": 570, "reflectance_percent": 72}, "interband_ε2": {"0.5 eV": 94, "0.75 eV": 69, "1 eV": 45, "1.25 eV": 30, "1.5 eV": 34, "2 eV": 27, "3 eV": 16, "5 eV": 4.7}, "plasmonic_quality_−ε1/ε2_at_633_nm": 0.68, "colour_CIELAB": {"L*": 88, "a*": 1, "b*": -2, "C*": 3}, "sunlight_absorbed_by_an_opaque_piece_percent": 22, "daylight_through_a_10_nm_film_percent": 12, "width_of_hyperbolic_range_eV": 0.0, "absorption_of_a_small_sphere_in_water_um2_per_um3": {"400 to 700 nm": 7.2, "700 to 1350 nm": 2.5}, "mean_interband_ε2_from_800_to_2500_nm": 51}, "ground_state": {"method": "r²SCAN", "program": "dft", "energy_above_hull_meV_per_atom": 115, "magnetic_order": "none"}, "notes_on_the_results": {"notes": ["The free electrons' plasma energy is 7.89 eV (8.8 along a, 8.6 along b and 5.9 along c). The plasmon is given for light polarised along a, where the crystal conducts best. With the transitions between bands, the lowest plasmon lies at 16.29 eV, where that polarisation's ε₁ rises through zero and ε₂, with the free electrons' part, is 0.37.", "For light polarised along a, the ε₂ of the transitions between bands is already over 1 at 0.3 eV, the lowest energy that is looked at, so no onset is given. A clear window, in which it stays under 1 just above the plasmon, is looked for only where the plasmon lies under 5 eV.", "At 633 nm, by axis, ε is −39 + 20i along a, −12 + 20i along b and −7.9 + 47i along c. Depending on the polarisation, it reflects 87% along a, 67% along b and 69% along c, a contrast of 20 points.", "The absorption of a small sphere of it in water has no strong, clear peak between 0.5 and 5 eV, but rises to 83 μm² per μm³ by 5 eV. The sphere's plasmon needs ε₁ near −3.5 and a small ε₂.", "From 1.19 eV to 1.79 eV, ε₁ is negative for one polarisation and positive for another. But to count as hyperbolic it has to be larger in size than ε₂ in both, and no such range is 0.05 eV wide. Within that stretch it comes nearest at 1.36 eV, where ε is −66 + 47i along a, −25 + 19i along b and 11 + 38i along c.", "The remaining notes are on the crystal's structure and ground state.", "The crystal lies 115 meV per atom above another structure of this formula, one from the Materials Project in space group Fm-3m."]}, "run_times": {"this_property": ["r²SCAN single point with independent-particle optics (12 atoms, 320 k-points, 160-point k-mesh for the optics, 108 bands, k·p interpolation between the k-points): 97 s on 4 vCPUs (AMD EPYC)."]}}